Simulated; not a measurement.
{"formula": "Sr2Ir3Sn5", "space_group": "Ibam", "property": "electric field gradients and quadrupole couplings", "method": {"name": "r²SCAN", "program": "dft", "known_error": "These runs use's own PAW data, which differ from the ground state's."}, "notes": ["The gradients are for atoms at rest. Vzz is the tensor's principal value of largest size. A coupling is the size of eQVzz/h, for the isotope's tabulated quadrupole moment Q (Stone, IAEA, INDC(NDS)-0833, 2021). A site's number counts its element's sites in the structure's order.", "Spin–orbit coupling is left out, which can move the gradients at and beside Ir and Sn. In our tests it moved some heavy elements' by next to nothing, and Bi's in Bi₂Se₃ by over half."], "caution": "Some of these results are doubtful; see the notes after them.", "values": {"sites": {"Sr": {"Vzz_1e21_V_per_m2": 1.97, "asymmetry": 0.02, "isotope": "87Sr", "quadrupole_coupling_size_MHz": 14.5, "highest_NQR_line_MHz": 2.42}, "Ir1": {"Vzz_1e21_V_per_m2": -14.2, "asymmetry": 0.26, "Vzz_axis": "along a", "isotope": "191Ir", "quadrupole_coupling_size_MHz": 279, "highest_NQR_line_MHz": 141}, "Ir2": {"Vzz_1e21_V_per_m2": -7.11, "asymmetry": 0.62, "Vzz_axis": "at 33° to its shortest bond (to Sn)", "isotope": "191Ir", "quadrupole_coupling_size_MHz": 140, "highest_NQR_line_MHz": 74.4}, "Sn1": {"Vzz_1e21_V_per_m2": -13.3, "asymmetry": 0.23}, "Sn2": {"Vzz_1e21_V_per_m2": 11.8, "asymmetry": 0.6}, "Sn3": {"Vzz_1e21_V_per_m2": -21.3, "asymmetry": 0.32}}}, "structure": {"cell": {"a": 11.03, "b": 13.102, "c": 6.393}, "sites": [["Sr", "8j", 0.2286, 0.3563, 0], ["Ir", "4a", 0, 0, 0.25], ["Ir", "8j", 0.1057, 0.6397, 0], ["Sn", "4b", 0.5, 0, 0.25], ["Sn", "8g", 0, 0.2233, 0.25], ["Sn", "8j", 0.1672, 0.0877, 0]], "relaxed_in": "r²SCAN", "starting_structure": "a calculated one from the Alexandria database"}, "ground_state": {"method": "r²SCAN", "program": "dft", "energy_above_hull_meV_per_atom": 29, "magnetic_order": "none"}, "notes_on_the_results": {"notes": ["By Löwdin's projections in the DFT code, Ir1's d orbitals hold 8.18 electrons, and dxy + dx²−y² − (dxz + dyz)/2 − dz² is −0.08, with z along the axis of Vzz; Ir2's d orbitals hold 8.25 electrons, and dxy + dx²−y² − (dxz + dyz)/2 − dz² is +0.08, with z along the axis of Vzz. These counts move charge from anions to cations, so they compare only between sites with like neighbours, and to about 0.03 electron. A positive imbalance makes Vzz more positive, but uneven p orbitals, which aren't counted, often outweigh it.", "The gradient at Ir1 and Ir2 is less sure than the known error says.", "At Sr, Sn1, Sn2 and Sn3, a coarser mesh of k-points may change the gradient by up to a quarter, or by 0.04 × 10²¹ V/m² where it is small."]}, "run_times": {"this_property": ["r²SCAN single point with electric field gradients (20 atoms, 500 k-points): 96 s on 16 vCPUs (Intel Xeon).", "r²SCAN single point with electric field gradients on a coarser k-mesh as a check (20 atoms, 256 k-points): 1.9 min on 4 vCPUs (Intel Xeon).", "r²SCAN single point (20 atoms, 256 k-points): 29 s on 16 vCPUs (AMD EPYC).", "Together these used 41 vCPU-minutes."]}}